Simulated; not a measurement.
{"formula": "Na4LiBi5", "space_group": "P4/mmm", "property": "electric field gradients and quadrupole couplings", "method": {"name": "r²SCAN+rVV10", "program": "dft", "known_error": "In our tests on 74 crystals, 83 quadrupole couplings of various elements lay typically 10% from the measured ones, and within 25% four times in five, though small ones can be far off."}, "notes": ["The gradients are for atoms at rest. Vzz is the tensor's principal value of largest size. A coupling is the size of eQVzz/h, for the isotope's tabulated quadrupole moment Q (Stone, IAEA, INDC(NDS)-0833, 2021, and for Bi arXiv:2503.19488). A site's number counts its element's sites in the structure's order. The gradients are calculated with harder PAW data than usual, which can change the gradients at elements other than Bi by about a tenth.", "Spin–orbit coupling is left out, which can move the gradients at and beside Bi. In our tests it moved some heavy elements' by next to nothing, and Bi's in Bi₂Se₃ by over half."], "caution": "Some of these results are doubtful; see the notes after them.", "values": {"sites": {"Na1": {"Vzz_1e21_V_per_m2": -0.36, "asymmetry": 0.0, "isotope": "23Na", "quadrupole_coupling_size_MHz": 0.907, "highest_NQR_line_MHz": 0.454}, "Na2": {"Vzz_1e21_V_per_m2": -0.38, "asymmetry": 0.0, "isotope": "23Na", "quadrupole_coupling_size_MHz": 0.956, "highest_NQR_line_MHz": 0.478}, "Li": {"Vzz_1e21_V_per_m2": -0.01}, "Bi1": {"Vzz_1e21_V_per_m2": -78.5, "asymmetry": 0.0, "Vzz_axis": "along c", "isotope": "209Bi", "quadrupole_coupling_size_MHz": 801, "highest_NQR_line_MHz": 134}, "Bi2": {"Vzz_1e21_V_per_m2": -63.2, "asymmetry": 0.0, "Vzz_axis": "along c", "isotope": "209Bi", "quadrupole_coupling_size_MHz": 645, "highest_NQR_line_MHz": 107}, "Bi3": {"Vzz_1e21_V_per_m2": -77.5, "asymmetry": 0.0, "Vzz_axis": "along c", "isotope": "209Bi", "quadrupole_coupling_size_MHz": 791, "highest_NQR_line_MHz": 132}}}, "structure": {"cell": {"a": 3.373, "c": 23.613}, "sites": [["Na", "2g", 0, 0, 0.1922], ["Na", "2g", 0, 0, 0.3975], ["Li", "1a", 0, 0, 0], ["Bi", "1d", 0.5, 0.5, 0.5], ["Bi", "2h", 0.5, 0.5, 0.0883], ["Bi", "2h", 0.5, 0.5, 0.2949]], "relaxed_in": "r²SCAN+rVV10", "starting_structure": "a calculated one from the Alexandria database"}, "ground_state": {"method": "r²SCAN+rVV10", "program": "dft", "energy_above_hull_meV_per_atom": 3, "magnetic_order": "none"}, "notes_on_the_results": {"notes": ["By Löwdin's projections, Bi1's p orbital along the axis of Vzz holds 1.57 electrons, and the two across it 1.08 each on average; Bi2's p orbital along the axis of Vzz holds 1.51 electrons, and the two across it 1.10 each on average; Bi3's p orbital along the axis of Vzz holds 1.57 electrons, and the two across it 1.08 each on average. These counts move charge from anions to cations, so they compare only between sites with like neighbours, and to about 0.03 electron. In our tests such counts followed large changes of a gradient, but not always those of about 10%.", "At Na1, Na2 and Li, a coarser mesh of k-points may change the gradient by up to a quarter, or by 0.04 × 10²¹ V/m² where it is small.", "At Li the asymmetry comes out as 0.00, and 7Li's coupling and highest NQR line as 0.012 and 0.006 MHz. Only Vzz is given as a value, and it shows only that the gradient is near zero, since in a metal so small a one may be mostly the k-mesh's noise."]}, "run_times": {"this_property": ["r²SCAN+rVV10 single point with electric field gradients, 2 runs (10 atoms, 800 eV cutoff): 18 s (676 k-points) and 63 s (1,734 k-points) on 16 vCPUs (Intel Xeon).", "r²SCAN+rVV10 single point (10 atoms, 484 k-points): 6 s on 16 vCPUs (AMD EPYC).", "Together these used 23 vCPU-minutes."]}}